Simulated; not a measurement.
{"formula": "EuZnGeS4", "space_group": "Fddd", "property": "a calculation that gave no result", "of": "relaxed structure and ground state", "method": {"name": "PBEsol", "program": "VASP 6.6.1", "in_general": "The crystal is relaxed with density functional theory in VASP, a plane-wave PAW code, using PBEsol, a GGA functional, with spin. DFT starts from a learned potential's guess (PET-MAD or PET-OMat) where that lies near the starting structure, and from the starting structure too where the guess goes far. A few collinear magnetic orders are tried wherever a moment survives, and the relaxation keeps the starting symmetry unless such an order lowers it. All this is at 0 K, for perfectly ordered crystals, without zero-point energy, spin–orbit coupling, a Hubbard U or long-range dispersion forces. VASP gives the energies, forces and stresses, and our own optimiser moves the atoms and the cell, with the stress corrected for the finite cutoff.", "caveats": ["Its measured Zn–S and Ge–S bonds are about equally long, so Zn and Ge are probably mixed in the real crystal. Here they are ordered."]}, "notes": ["Its times may leave out other runs that it had begun."], "structure": {"relaxed_in": null, "starting_structure": "a measured one from the Crystallography Open Database", "before_relaxation": {"space_group": "Fddd", "origin_choice": 2, "cell": {"a": 12.234, "b": 20.398, "c": 20.682}, "sites": [["Eu", "8a", 0.125, 0.125, 0.125], ["Eu", "8b", 0.125, 0.125, 0.625], ["Eu", "16g", 0.125, 0.125, 0.3732], ["Zn", "32h", 0.0862, 0.3041, 0.2498], ["Ge", "32h", 0.1241, 0.2625, 0.7505], ["S", "32h", 0.0007, 0, 0.9167], ["S", "32h", 0.0013, 0.2503, 0.667], ["S", "32h", 0.0044, 0.345, 0.4991], ["S", "32h", 0.0149, 0.0794, 0.7512]]}}, "notes_on_the_results": {"notes": ["It was stopped before it finished."]}, "run_times": {"this_calculation": ["The learned potential PET-OMat, first guess at the structure, which DFT may not use (56 atoms): 8 s on 4 vCPUs (Intel Xeon).", "VASP, PBEsol single point, 2 runs (56 atoms, 4 k-points, spin-polarised, light settings): 32 to 43 min each on 32 vCPUs (AMD EPYC).", "The learned potential PET-OMat, finite-difference Hessian to precondition DFT's relaxation, 2 runs (56 atoms): 14 to 15 s each on 4 vCPUs (Intel Xeon).", "VASP, PBEsol relaxation, unfinished, 2 runs (56 atoms, spin-polarised): 10 h (16 k-points) and 10 h (2×2×2 k-mesh) on 32 vCPUs (AMD EPYC).", "Together these used 680 vCPU-hours."]}}